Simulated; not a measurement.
{"formula": "Y4PdPS2", "space_group": "P2/m", "property": "relaxed structure and formation energy", "method": {"name": "r²SCAN", "program": "dft", "known_error": "On compounds other than oxides and halides in our tests, it missed measured formation enthalpies by 0.06 eV per atom and volumes by 1.6% on average. Its competing phases and elements may have used any of our builds. Put on one zero, their energies agreed within 0.13 meV per atom in nine of ten, but about one magnetic run in fifty ended in another state."}, "notes": ["A learned potential took the relaxation's first steps, and DFT finished it. No distortion of lower symmetry was looked for, except any that an order of spins or orbitals brings, so the crystal may be unstable against one.", "The hull is built from a list of measured and predicted phases of these elements, in the same method. Most of those were relaxed by a learned potential and then loosely by DFT, which in a few left the potential's cell as it was.", "In our tests the cohesive energies of 22 transition metals missed by 0.4 eV per atom on average, and a compound carries its elements' errors in proportion.", "The states at the Fermi level are averaged over about 0.1 eV.", "A label such as Y1 counts that element's sites, in the structure's order.", "Our list of phases has no other structure of this formula, so none was compared."], "structure": {"cell": {"a": 6.884, "b": 3.95, "c": 6.951, "beta": 108.61}, "sites": [["Y", "2m", 0.255, 0, 0.754], ["Y", "2n", 0.2549, 0.5, 0.2524], ["Pd", "1a", 0, 0, 0], ["P", "1e", 0.5, 0.5, 0], ["S", "1f", 0, 0.5, 0.5], ["S", "1g", 0.5, 0, 0.5]], "relaxed_in": "r²SCAN", "before_relaxation": {"source": "a calculated one from the Alexandria database", "space_group": "P2/m", "cell": {"a": 6.918, "b": 3.959, "c": 6.954, "beta": 108.73}, "sites": [["Y", "2m", 0.2572, 0, 0.7521], ["Y", "2n", 0.2569, 0.5, 0.2539], ["Pd", "1a", 0, 0, 0], ["P", "1e", 0.5, 0.5, 0], ["S", "1f", 0, 0.5, 0.5], ["S", "1g", 0.5, 0, 0.5]]}}, "values": {"formation_energy_eV_per_atom": -1.781, "energy_above_hull_meV_per_atom": 95, "cohesive_energy_eV_per_atom": 5.52, "band_gap_eV": 0.0, "states_at_fermi_level_per_eV_per_atom": 0.45, "unenhanced_sommerfeld_coefficient_mJ_per_K2_per_mol_of_atoms": 1.05, "density_g_per_cm3": 5.16, "volume_Å3_per_atom": 22.39, "magnetic_order": "none", "dimensions_of_bonding": 3, "is_polar": false, "nearest_neighbours_Å": {"Y–P": 2.8, "Y–S": 2.8, "Y–Pd": 2.81}, "neighbours": {"Y1": "2 P at 2.80 Å, 3 S (1 at 2.80 and 2 at 2.85 Å) and 1 Pd at 2.81 Å", "Y2": "1 P at 2.80 Å, 3 S (2 at 2.80 and 1 at 2.82 Å) and 2 Pd at 2.84 Å [YPS₃, with angles of 90, 91 and 179°]", "Pd": "6 Y (2 at 2.81 and 4 at 2.84 Å) [octahedron]", "P": "6 Y at 2.80 Å", "S1": "6 Y (2 at 2.82 and 4 at 2.85 Å)", "S2": "6 Y at 2.80 Å"}, "shortest_distances_of_other_pairs_Å": {"Y–Y": 3.92, "Pd–Pd": 3.95}, "lowest_mixture_of_other_formulas": [{"formula": "Y3PS2", "space_group": "Immm", "share_of_atoms": 0.75, "formation_energy_eV_per_atom": -2.194, "structure_is_from": "Alexandria"}, {"formula": "YPd", "space_group": "Cmcm", "share_of_atoms": 0.25, "formation_energy_eV_per_atom": -0.921, "structure_is_from": "the Materials Project"}], "energy_above_that_mixture_meV_per_atom": 95}, "notes_on_the_results": {"notes": ["Through its 2 P and 3 S, Y1 shares edges with 8 Y, and corners with 9 Y (Y–P/S–Y 90 to 180°). Through its 1 P and 3 S, Y2 shares edges with 5 Y, and corners with 10 Y (Y–S/P–Y 90 to 180°). That count leaves out Pd.", "The formation energy is relative to hcp Y (ferromagnetic in r²SCAN, unlike the real metal; the moments lower that metal by about 40 meV per Y atom), fcc Pd (ferromagnetic in r²SCAN, unlike the real metal; the moments lower that metal by about 10 meV per Pd atom), black P (measured enthalpies usually start from red P or else from white P, which lies higher) and orthorhombic S₈.", "No lower state came from starting with parallel spins."]}, "run_times": {"relaxation_and_ground_state": ["The learned potential PET-MAD, first guess at the structure, which DFT may not use (8 atoms): 18 s on 4 vCPUs (AMD EPYC).", "r²SCAN single point, 4 runs (8 atoms): from 13 s (200 k-points, light settings) to 35 s (200 k-points, spin-polarised, light settings) on 4 vCPUs (Intel Xeon), summing to 1.8 min.", "r²SCAN single point (8 atoms, 490 k-points): 5 s on 16 vCPUs (AMD EPYC).", "r²SCAN relaxation (8 atoms, 240 k-points, 5 steps): 8 s on 16 vCPUs (AMD EPYC).", "r²SCAN single point with band energies (8 atoms, 250 k-points, bands at 354 k-points): 30 s on 16 vCPUs (AMD EPYC).", "Together these used 20 vCPU-minutes."]}}